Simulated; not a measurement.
{"formula": "Ca2VO4Cl", "space_group": "Pbcm", "property": "point defect", "of": {"defect": "Si on V's site"}, "method": {"name": "DD-RSH-CAM supercell at one k-point, with the atoms held where r²SCAN left them after a search in PBEsol (or, for a state with two separate holes, where PBEsol+U then moved them), and corrected for its size", "program": "VASP 6.6.1, with our DFT code for the band gap and the permittivities, and pydefect 0.10.1 for the correction", "known_error": "Four deep acceptors' levels were 0.4 to 1.2 eV deeper than measured. No level for a second hole on a separate O was checked against measurement."}, "notes": ["Charges from +1 to −1 were calculated, in a supercell of 64 atoms whose images lie 9.5 Å apart. There, at one mean-value k-point, away from Γ, VASP relaxed nine defect structures with PBEsol, and then, with r²SCAN, the best at each charge that the defect held. A relaxation stops, often at its first step in the second functional, once it is predicted to gain under 4 meV more in the first or 8 meV in the second, and that gain is counted. One that runs out of steps may have up to 50 meV left. The size correction (after Kumagai and Oba) uses a static permittivity of 8.7 to 11.1 by axis.", "VASP then ran DD-RSH-CAM on four of the defect's structures and on the perfect cell, with the atoms held. Those are the states that were stable in r²SCAN or might become so, and the hybrid hasn't tested any other charge. The valence-band top is the perfect cell's highest level, moved by r²SCAN's step from its k-point to the true top, and the gap of 6.8 eV is DD-RSH-CAM's by our DFT code. DD-RSH-CAM's share of exact exchange falls from 100% at short range to 30% at long range, which is the inverse of the crystal's electronic permittivity, and is half way between at 0.3 Å. Where a band edge is made of d levels whose shell isn't full, DD-RSH-CAM's gap can be far too wide: by 1 to 3 eV in the monoxides from MnO to NiO (Liu et al., 2020, J. Phys.: Condens. Matter 32, 015502). In our tests it is 0.7 eV too wide in TiO₂, whose shell is empty, and in LiCoO₂, whose cobalt has no moment, it is 6.5 eV where HSE06 gives 4.2.", "The remaining notes are on the crystal's structure and ground state.", "In our tests on thirteen oxides of pentavalent V, the gap in r²SCAN was from 13% narrower than the measured one to 30% wider, and more often wider."], "caution": "Some of these results are doubtful; see the notes after them.", "structure": {"cell": {"a": 6.291, "b": 7.13, "c": 11.036}, "sites": [["Ca", "4c", 0.1207, 0.25, 0], ["Ca", "4d", 0.3603, 0.528, 0.25], ["V", "4c", 0.6258, 0.25, 0], ["O", "8e", 0.2107, 0.5651, 0.0286], ["O", "8e", 0.464, 0.231, 0.624], ["Cl", "4d", 0.0146, 0.808, 0.25]], "relaxed_in": "r²SCAN", "starting_structure": "a measured one from the Crystallography Open Database"}, "values": {"host_band_gap_eV": 6.8, "stable_charges": [1, 0, -1], "further_charges_may_be_stable": true, "transition_levels": [{"charges": "+1/0", "above_valence_band_eV": 0.92, "below_conduction_band_eV": 5.88}, {"charges": "0/-1", "above_valence_band_eV": 1.69, "below_conduction_band_eV": 5.11}]}, "ground_state": {"method": "r²SCAN", "program": "our DFT code", "energy_above_hull_meV_per_atom": 0, "magnetic_order": "none"}, "notes_on_the_results": {"notes": ["At a charge of +1, DD-RSH-CAM was also run on a state with two holes on separate O atoms and parallel spins, which PBEsol and r²SCAN seldom keep. For its structure, VASP relaxed the state at a charge of 0 in PBEsol with a Hubbard U of 7 eV on O's 2p shell. It then started a second hole on each of two likely O atoms nearby, in turn, and kept the lowest result. The atoms' moves as that hole settled were added to the structure that the hybrid has at 0, and the atoms were held there. No energy here includes the U. With its holes 2.7 Å apart, and both 1.6 Å from the defect, it lies 0.14 eV below the search's own state at a charge of +1, and so is the one that counts. The search's state has no spin, and holds both holes in an O–O bond of 1.61 Å, a peroxide. The search may have missed a peroxide on another pair of O atoms that is lower than either state. That would put the second hole's level further above the valence-band top, and could leave the charge between the two levels unstable. Relaxing in the hybrid could reverse the two states' order. The separate holes were calculated on no other pair of O atoms, nor with opposed spins, so a state with two holes may lie lower than any here. Nor was a third hole started on a further O, which might add a level.", "As the Fermi level rises through the gap, the defect's charge goes from +1 to 0, then −1. (+1/0) lies 0.92 eV above the valence-band top and 5.88 eV below the conduction-band bottom. (0/−1) lies 1.69 eV above the valence-band top and 5.11 eV below the conduction-band bottom.", "Counting from the valence-band top, the study from r²SCAN's energies, in HSE06's gap of 4.9 eV, has (0/−1) at 1.63 eV. That puts (0/−1) 3.30 eV below HSE06's conduction-band bottom. That study's energy at a charge of 0 isn't plain r²SCAN's, whose self-interaction tends to spread a carrier. The trapped hole's energy is taken from its orbital, as calculated in the same structure without that carrier. That study's figures are by VASP.", "At a charge of −1, it has 4 O at 1.64 Å, where V had 4 O at 1.71 Å. At a charge of 0, with one unpaired electron and 89% of the atoms' spin on two O, it has 4 O at 1.61 to 1.64 Å, where V had 4 O at 1.71 Å. At a charge of +1, with two unpaired electrons and 87% of the atoms' spin on three O, it has 4 O at 1.57 to 1.70 Å, where V had 4 O at 1.71 Å.", "At a charge of +1, DD-RSH-CAM leaves a force of 1.6 eV/Å, net of any in the perfect cell, on an atom, so that state might gain up to some tenths of an eV by relaxing. With self-interaction taken out, the study in r²SCAN traps a hole 1.63 eV from the valence-band top, at a charge of 0. Methods can differ by half an eV or more on such a carrier, even on one structure.", "Except in the state with two separate holes, each charge's spin was chosen at a k-point that splits degenerate levels, and in PBEsol unless another came close there, so a higher one may be the true one. Only the nearest neighbours are listed, so longer bonds may be left out.", "No opposite charge draws the last hole at a charge of +1, and the hybrid wasn't run on a hole that traps itself in the perfect crystal. So it may belong or pass to the host, and that charge may not be stable."]}, "run_times": {"this_property": ["Our DFT code, r²SCAN DFPT permittivity and Born charges with their ground state (32 atoms, 24 k-points, further k-points of its own for the field's response): 23 s on 16 vCPUs (AMD EPYC).", "Our DFT code, RPA@r²SCAN dielectric matrix at one q-point with its ground state (32 atoms, 2 k-points, 2,065 empty bands, 150 eV screening cutoff): 2.4 min on 16 vCPUs (Intel Xeon).", "Our DFT code, DD-RSH-CAM single point (32 atoms, 12 k-points): 3.8 min on 16 vCPUs (Intel Xeon).", "Our DFT code, DD-RSH-CAM's screened stand-in single point with band energies (32 atoms, 12 k-points, bands at 1 k-point): 2.0 min on 16 vCPUs (AMD EPYC).", "Our DFT code, r²SCAN single point (32 atoms, 24 k-points): 44 s on 4 vCPUs (Intel Xeon).", "Our DFT code, HSE06 single point with band energies (32 atoms, 12 k-points, bands at 1 k-point): 3.4 min on 16 vCPUs (Intel Xeon).", "Our DFT code, r²SCAN single point with band energies (32 atoms, 54 k-points, bands at 4 k-points): 11 s on 16 vCPUs (Intel Xeon).", "Our DFT code, r²SCAN DFPT Γ-point phonons, permittivity and Born charges with their ground state (32 atoms, 24 k-points, further k-points of its own for the field's response): 2.1 min on 16 vCPUs (Intel Xeon).", "pydefect, finite-size charge corrections, 18 runs: 2 to 4 s each on 4 vCPUs (AMD EPYC), summing to 49 s.", "Its runs, timed or not, include those on the perfect crystal, and the semilocal search for the defect's structures."]}}